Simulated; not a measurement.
{"material": "HfO2 with Co on 3.12% of the cation sites and compensating vacancies on 1.56% of the O sites, stress-free", "series": ["HfO2 with 1 X on cation sites and 1 anion vacancy, in a cell of 32 formula units, stress-free: the element X changes", "HfO2 with n Co on cation sites and n anion vacancies, in a cell of 32 formula units, stress-free: the number n changes", "Fluorite oxides with 1 Co on cation sites and 1 anion vacancy, in a cell of 32 formula units, stress-free: the host changes"], "method": "Plane-wave PAW DFT in our DFT code, with static nuclei, in a neutral periodic cell of 32 formula units, Hf31CoO63. Structures were searched with the learned potential PET-MAD, which also proposed the steps, and relaxed on r²SCAN+rVV10's forces at the k-point (¼, ¼, ¼). Values in r²SCAN, PBEsol and LDA are each relaxed again in that functional, on its own lattice, and HSE06's are single points on the r²SCAN+rVV10 structures. Energies, gaps and charges are taken on four k-points that include Γ, after a search for lower electronic states, which also tries spin in the main method, and in the others if the gap is narrow. A gap is between the last filled and the first empty level there, a defect's included. The smooth cutoff is centred at 570 eV, or 510 eV in HSE06. The cell's edges are free and its angles held. The polar phase's long axis is a, its polar and spacer layers alternate along b, and its polar axis is c. Space groups are those of the pure oxides. The starting state was tested for a plateau by relaxing its atoms further, towards 0.001 eV/Å, and then its cell if they moved, and any fall of over 0.5 meV per formula unit was kept. The reversed states and any minimum on a route weren't tested so. The cations are in one fixed quasi-random arrangement. The moments of Co start high and parallel, and there is no Hubbard U. Coordinations are Hoppe's effective ones, with their weighted bond lengths. The dopants' and vacancies' sites aren't searched again in the reversed state, so it can differ in energy. Uniform reversal is a climbing elastic band on which the rows of anions along c are held in step, as is the ions' net shift along a and b. The atoms are otherwise free. A barrier is its top over the starting state. That top wasn't tested for a second unstable direction, so a lower way may lie beside it. The polarisation is half the charge that a reversal moves along c, by Berry phases. Those phases, and the images' and the reversed state's energies, are at (¼, ¼, ¼). The steepest slope is the field along c at which the band's own path would run downhill throughout. Nothing is relaxed in a field, so it only estimates the intrinsic coercive field. Real films switch by nuclei and moving walls, at lower fields. The free path holds no atoms, and its barrier depends on the cell's size. It was searched with PET-MAD, on which its way between the saddles rests. The other methods have only the saddle that is highest in the main one.", "known_errors": ["The checks against measurements give mean differences, for r²SCAN+rVV10 unless another method is named. Our marks were set beforehand. A value's is in brackets, and changes between compositions or stresses have to be within 50% of their size, with 80% going the right way.", "The polarisation by the tetragonal route, against spontaneous ones inferred from Y-doped HfO2 films: 12% off on 3 values (mark 20%). This met our marks.", "That polarisation, against √3 times the remanent one of (111) HfO2 films with Ce, Y or Zr: 2.1 times as large on 5 values (mark 20%); the changes are 46% off; 2 of 2 go the right way. This missed our marks. A remanent value counts only the part of a film that is polar and switches.", "The steepest slope of a uniform reversal's energy against its polarisation, on the route where it's least, against the coercive fields along c of (111) HfO2 films with Ce, Y or Zr: 7.7 times as large on 5 values (mark 50%). This missed our marks. Films switch by nuclei and moving walls.", "Barriers have no measured values. Other dopants weren't checked, nor the effects of vacancies or strain.", "VASP's r²SCAN+rVV10 differs by 4% on 22 barriers (of 74 meV per formula unit on average).", "In undoped crystals, on 24 barriers (of 106 meV per formula unit on average), the differences from the RPA are 5% for r²SCAN+rVV10, 7% for r²SCAN, 5% for PBEsol, 9% for LDA and 12% for HSE06.", "The free path is searched twice, the second time harder, and the lower sound one is kept. ", "Our DFT code warns that the Berry phases' mesh is coarse, but 2×2×4 k-points changed 15 polarisations by 0.3% at most.", "Another quasi-random arrangement of the dopants changed 48 uniform barriers by 11% on average, and 37 meV per formula unit at most."], "starting_state": {"r²SCAN+rVV10": {"a_b_c_A": [5.223, 5.014, 5.053], "volume_per_cation_site_A3": 33.09, "by_element": {"Co": {"coordination": 5.6, "bond_A": 2.114, "bader_charge_e": 1.36}, "Hf": {"coordination": 6.7, "bond_A": 2.128, "bader_charge_e": 2.73}, "O": {"coordination": 3.4, "bond_A": 2.127, "bader_charge_e": -1.36}}, "mean_anion_shifts_from_fluorite_A": {"tetragonal_along_a": 0.342, "polar_along_c": 0.275, "antipolar_along_c": 0.277}, "moment_muB": 3.0}, "gap_eV": {"r²SCAN+rVV10": 2.14, "HSE06": 4.38}}, "uniform_reversal": {"by the tetragonal structure": {"motion": "The threefold oxygens go back through their fluorite sites, and the same layers end polar.", "barrier_meV_per_formula_unit": {"r²SCAN+rVV10": 67.1, "r²SCAN": 67.8, "PBEsol": 63.5, "LDA": 60.8, "HSE06": 61.8}, "polarisation_uC_per_cm2": {"r²SCAN+rVV10": 50.2, "r²SCAN": 48.4, "PBEsol": 50.5, "LDA": 52.9}, "steepest_slope_as_a_field_there_and_back_MV_per_cm": {"r²SCAN+rVV10": [16.3, 14.3], "r²SCAN": [16.5, 14.2], "PBEsol": [15.3, 13.5], "LDA": [15.2, 13.7]}, "reversed_state's_energy_meV_per_formula_unit": {"r²SCAN+rVV10": 9.9, "r²SCAN": 10.0, "PBEsol": 9.7, "LDA": 9.6}, "r²SCAN+rVV10": {"tetragonal_minimum": "yes", "anions'_mean_travel_against_the_cations_A": 0.542, "effective_charge_of_an_anion_over_that_travel_e": -1.94, "images": {"charge_switched_uC_per_cm2": [0.0, 6.3, 12.6, 19.4, 25.8, 32.1, 48.3, 57.7, 67.0, 77.7, 86.5, 93.9, 100.4], "energy_meV_per_formula_unit": [0.0, 8.7, 28.9, 49.3, 61.0, 63.9, 60.0, 63.5, 67.1, 59.7, 39.6, 18.7, 9.9], "largest_force_left_eV_per_A": 0.08}}, "top": {"r²SCAN+rVV10": {"a_b_c_A": [5.188, 5.049, 5.056], "volume_per_cation_site_A3": 33.1, "by_element": {"Co": {"coordination": 5.3, "bond_A": 2.1, "bader_charge_e": 1.37}, "Hf": {"coordination": 6.4, "bond_A": 2.125, "bader_charge_e": 2.73}, "O": {"coordination": 3.3, "bond_A": 2.125, "bader_charge_e": -1.37}}, "mean_anion_shifts_from_fluorite_A": {"tetragonal_along_a": 0.282, "polar_along_c": -0.081, "antipolar_along_c": -0.077}, "moment_muB": 3.0}, "gap_eV": {"r²SCAN+rVV10": 2.33, "HSE06": 4.74}}}, "with the layers changing roles": {"motion": "The spacer layers turn polar as the polar ones turn into spacers. Halfway is the Pbcn structure, or the tetragonal one where the antipolar shift vanishes.", "barrier_meV_per_formula_unit": {"r²SCAN+rVV10": 102.8, "r²SCAN": 76.0, "PBEsol": 99.0, "LDA": 141.6, "HSE06": 62.6}, "HSE06_along_the_band": {"about": "The r²SCAN+rVV10 top is image 8, where the start is 0. HSE06 was run on each inner image whose r²SCAN+rVV10 energy over the start is positive and exceeds 80% of HSE06's at that top, and its highest counts as its top. Its own path wasn't relaxed.", "energy_by_image_meV_per_formula_unit": {"2": 35.1, "3": 53.8, "4": 51.2, "5": 31.4, "6": 15.4, "7": 34.9, "8": 59.7, "9": 62.6, "10": 46.9}}, "another_way": "In r²SCAN+rVV10 this band keeps an antipolar shift halfway, as the Pbcn structure does. A second band to the same state, begun by the tetragonal structure, has a barrier of 75.6 meV per formula unit. So this route's other values aren't for the lowest way to that state.", "polarisation_uC_per_cm2": {"r²SCAN+rVV10": 51.2, "r²SCAN": 49.1, "PBEsol": 51.4, "LDA": 54.1}, "steepest_slope_as_a_field_there_and_back_MV_per_cm": {"r²SCAN+rVV10": [18.4, 15.8], "r²SCAN": [19.0, 15.5], "PBEsol": [17.5, 14.8], "LDA": [22.8, 20.0]}, "reversed_state's_energy_meV_per_formula_unit": {"r²SCAN+rVV10": 18.8, "r²SCAN": 18.8, "PBEsol": 19.7, "LDA": 20.9}, "antipolar_shift_near_halfway_A": {"r²SCAN+rVV10": 0.4, "r²SCAN": 0.4, "PBEsol": 0.4, "LDA": 0.35}, "r²SCAN+rVV10": {"anions'_mean_travel_against_the_cations_A": 0.553, "effective_charge_of_an_anion_over_that_travel_e": -1.95, "images": {"charge_switched_uC_per_cm2": [0.0, 9.9, 20.9, 30.9, 39.5, 46.7, 51.1, 55.3, 63.4, 71.5, 81.4, 92.5, 102.5], "energy_meV_per_formula_unit": [0.0, 15.9, 55.8, 87.3, 97.5, 90.0, 82.9, 92.2, 102.9, 94.5, 66.7, 32.9, 18.8], "largest_force_left_eV_per_A": 0.07}}, "top": {"r²SCAN+rVV10": {"a_b_c_A": [5.497, 4.995, 5.121], "volume_per_cation_site_A3": 35.15, "by_element": {"Co": {"coordination": 4.9, "bond_A": 2.058, "bader_charge_e": 1.36}, "Hf": {"coordination": 5.7, "bond_A": 2.081, "bader_charge_e": 2.73}, "O": {"coordination": 2.9, "bond_A": 2.082, "bader_charge_e": -1.37}}, "mean_anion_shifts_from_fluorite_A": {"tetragonal_along_a": 0.476, "polar_along_c": -0.077, "antipolar_along_c": 0.309}, "moment_muB": 3.0}, "gap_eV": {"r²SCAN+rVV10": 2.06, "HSE06": 4.17}}}, "across the cation planes": {"motion": "The threefold oxygens go on through a plane of cations, by the Pbcm structure. That moves charge the opposite way to the other two routes.", "barrier_meV_per_formula_unit": {"r²SCAN+rVV10": 159.0, "r²SCAN": 171.1, "PBEsol": 159.0, "LDA": 155.0, "HSE06": 187.9}, "polarisation_uC_per_cm2": {"r²SCAN+rVV10": 66.8, "r²SCAN": 68.0, "PBEsol": 66.8, "LDA": 66.4}, "steepest_slope_as_a_field_there_and_back_MV_per_cm": {"r²SCAN+rVV10": [17.1, 17.1], "r²SCAN": [17.9, 17.9], "PBEsol": [17.2, 17.2], "LDA": [17.2, 17.2]}, "reversed_state's_energy_meV_per_formula_unit": {"r²SCAN+rVV10": 0.0, "r²SCAN": 0.0, "PBEsol": 0.0, "LDA": 0.0}, "r²SCAN+rVV10": {"anions'_mean_travel_against_the_cations_A": 0.693, "effective_charge_of_an_anion_over_that_travel_e": -2.02, "images": {"charge_switched_uC_per_cm2": [0.0, 7.5, 17.5, 31.1, 47.9, 66.8, 85.6, 102.4, 116.0, 126.0, 133.5], "energy_meV_per_formula_unit": [0.0, 9.4, 38.5, 86.3, 136.3, 158.9, 136.3, 86.4, 38.5, 9.4, 0.0], "largest_force_left_eV_per_A": 0.05}}, "top": {"r²SCAN+rVV10": {"a_b_c_A": [5.251, 4.974, 4.958], "volume_per_cation_site_A3": 32.37, "by_element": {"Co": {"coordination": 4.9, "bond_A": 2.04, "bader_charge_e": 1.34}, "Hf": {"coordination": 6.1, "bond_A": 2.11, "bader_charge_e": 2.72}, "O": {"coordination": 3.1, "bond_A": 2.097, "bader_charge_e": -1.36}}, "mean_anion_shifts_from_fluorite_A": {"tetragonal_along_a": 0.352, "polar_along_c": 0.61, "antipolar_along_c": 0.61}, "moment_muB": 3.0}, "gap_eV": {"r²SCAN+rVV10": 2.04, "HSE06": 4.08}}}}, "easiest_uniform_route": {"r²SCAN+rVV10": "by the tetragonal structure", "r²SCAN": "by the tetragonal structure", "PBEsol": "by the tetragonal structure", "LDA": "by the tetragonal structure", "HSE06": "by the tetragonal structure or with the layers changing roles (within 2 meV)", "note": "r²SCAN+rVV10 counts the second band with the layers changing roles. The other methods have only the first bands."}, "lowest_free_path_found": {"search": "PET-MAD relaxed 14 paths, towards 3 reversed states. The one that was kept, by its r²SCAN+rVV10 top, began as the route across the cation planes, taken by single rows of oxygen. It has 6 high summits in PET-MAD, of which r²SCAN+rVV10 refined 1. No path began from the second, lower band with the layers changing roles, which might have led to a lower one.", "barrier_meV_per_formula_unit": {"r²SCAN+rVV10": 57.2, "r²SCAN": 61.4, "PBEsol": 56.2, "LDA": 55.7, "HSE06": 67.3}, "PET-MAD": {"deepest_well_on_the_way_under_both_polar_states_meV_per_formula_unit": 9}, "r²SCAN+rVV10": {"barrier_eV_per_cell": 1.83, "barrier_over_the_lowest_uniform_one": 0.85, "rows_of_oxygen_at_the_top": {"under a fifth of the way": 0, "on their way": 3, "over four fifths of the way": 5}}, "top": {"r²SCAN+rVV10": {"a_b_c_A": [5.216, 4.988, 5.048], "volume_per_cation_site_A3": 32.83, "by_element": {"Co": {"coordination": 5.7, "bond_A": 2.119, "bader_charge_e": 1.36}, "Hf": {"coordination": 6.6, "bond_A": 2.125, "bader_charge_e": 2.72}, "O": {"coordination": 3.4, "bond_A": 2.122, "bader_charge_e": -1.36}}, "mean_anion_shifts_from_fluorite_A": {"tetragonal_along_a": 0.314, "polar_along_c": 0.807, "antipolar_along_c": 0.8}, "moment_muB": 3.0}, "gap_eV": {"r²SCAN+rVV10": 2.1, "HSE06": 4.34}}}, "changes": {"from": "HfO2, stress-free", "the barrier to uniform reversal by the tetragonal structure, in meV per formula unit": {"r²SCAN+rVV10": -18.5, "r²SCAN": -16.8, "PBEsol": -16.3, "LDA": -18.1, "HSE06": -18.4, "methods_agree_on_the_sign": "yes"}, "the barrier to uniform reversal with the layers changing roles, in meV per formula unit": {"r²SCAN+rVV10": 10.0, "r²SCAN": 10.5, "PBEsol": 8.7, "LDA": 7.0, "HSE06": 10.6, "methods_agree_on_the_sign": "yes"}, "the barrier to uniform reversal across the cation planes, in meV per formula unit": {"r²SCAN+rVV10": -8.7, "r²SCAN": -10.9, "PBEsol": -11.5, "LDA": -11.2, "HSE06": -12.2, "methods_agree_on_the_sign": "yes"}, "the barrier on the lowest free path found, in meV per formula unit": {"r²SCAN+rVV10": -3.7, "r²SCAN": -4.0, "PBEsol": -3.8, "LDA": -4.0, "HSE06": -4.0, "methods_agree_on_the_sign": "yes"}, "the polarisation that reverses by the tetragonal structure, in μC/cm²": {"r²SCAN+rVV10": -3.7, "r²SCAN": -3.8, "PBEsol": -3.9, "LDA": -4.0, "methods_agree_on_the_sign": "yes"}, "the polarisation that reverses across the cation planes, in μC/cm²": {"r²SCAN+rVV10": -1.4, "r²SCAN": -1.3, "PBEsol": -0.9, "LDA": -1.0, "methods_agree_on_the_sign": "yes"}}, "r²SCAN+rVV10_structure_at_the_top_by_the_tetragonal_structure": {"cell_A": [[10.376, 0.0, 0.0], [0.0, 10.098, 0.0], [0.0, 0.0, 10.111]], "fractional_positions": {"Co": "0.9978 0.0154 0.0383", "Hf": "0.9879 0.0042 0.5300; 0.0078 0.2373 0.2730; 0.0102 0.2373 0.7826; 0.9938 0.5033 0.0229; 0.9930 0.4898 0.5129; 0.0076 0.7551 0.2643; 0.0186 0.7322 0.7554; 0.2542 0.9982 0.2691; 0.2611 0.0069 0.7813; 0.2429 0.2441 0.0254; 0.2396 0.2450 0.5281; 0.2454 0.5011 0.2724; 0.2616 0.5051 0.7798; 0.2401 0.7536 0.0209; 0.2482 0.7525 0.5208; 0.5013 0.0007 0.0283; 0.4927 0.0054 0.5234; 0.4964 0.2493 0.2738; 0.5067 0.2554 0.7752; 0.4945 0.5042 0.0303; 0.4889 0.5003 0.5176; 0.5001 0.7457 0.2777; 0.5122 0.7470 0.7758; 0.7556 0.9965 0.2685; 0.7414 0.0132 0.7655; 0.7456 0.2389 0.0241; 0.7428 0.2529 0.5148; 0.7547 0.4955 0.2689; 0.7579 0.5033 0.7703; 0.7437 0.7418 0.0332; 0.7533 0.7497 0.5224", "O": "0.1487 0.1280 0.1581; 0.0993 0.1104 0.4015; 0.1423 0.1099 0.6516; 0.1112 0.1124 0.9055; 0.0889 0.3678 0.1328; 0.1502 0.3623 0.3842; 0.0814 0.3504 0.6261; 0.1651 0.3564 0.8756; 0.1438 0.6222 0.1413; 0.0954 0.6132 0.3884; 0.1524 0.6153 0.6451; 0.1102 0.6093 0.8927; 0.0994 0.8711 0.1249; 0.1629 0.8528 0.3668; 0.0900 0.8524 0.6094; 0.1540 0.8553 0.8634; 0.3965 0.1295 0.1451; 0.3468 0.1291 0.3955; 0.3944 0.1384 0.6466; 0.3593 0.1400 0.8969; 0.3407 0.3852 0.1325; 0.3970 0.3832 0.3828; 0.3353 0.3896 0.6302; 0.4138 0.3970 0.8811; 0.3930 0.6332 0.1457; 0.3478 0.6278 0.3917; 0.4045 0.6384 0.6427; 0.3585 0.6415 0.8933; 0.3496 0.8842 0.1302; 0.4058 0.8830 0.3870; 0.3396 0.8922 0.6306; 0.4145 0.8926 0.8811; 0.6438 0.1157 0.1483; 0.5968 0.1313 0.3997; 0.6418 0.1386 0.6474; 0.6035 0.1227 0.8978; 0.5921 0.3631 0.1357; 0.6442 0.3792 0.3893; 0.5896 0.3872 0.6441; 0.6660 0.3640 0.8829; 0.6400 0.6183 0.1581; 0.5976 0.6358 0.4136; 0.6585 0.6432 0.6628; 0.6082 0.6222 0.9078; 0.5996 0.8666 0.1468; 0.6564 0.8810 0.4012; 0.5953 0.8899 0.6529; 0.6760 0.8746 0.8983; 0.8878 0.1378 0.1512; 0.8488 0.1224 0.4007; 0.8895 0.1343 0.6480; 0.8571 0.1209 0.8958; 0.8368 0.3927 0.1169; 0.8971 0.3736 0.3747; 0.8325 0.3935 0.6200; 0.9160 0.3945 0.8693; 0.8935 0.6298 0.1442; 0.8447 0.6245 0.3933; 0.9042 0.6248 0.6353; 0.8624 0.6566 0.8883; 0.8511 0.8807 0.1322; 0.9051 0.8761 0.3916; 0.8538 0.8779 0.6636"}}, "run_times": ["tighter r²SCAN+rVV10 relaxations of the phases in our DFT code, 5 runs (95 atoms): 214 to 489 s each on 8 vCPUs (Intel Xeon).", "one route's r²SCAN+rVV10 relaxations and elastic bands in our DFT code, with starts and steps from PET-MAD, 4 runs (95 atoms): 2,909 to 5,030 s each on 8 vCPUs (AMD EPYC, Intel Xeon).", "a search for paths with PET-MAD, and its r²SCAN+rVV10 saddles in our DFT code, 2 runs (95 atoms): 1,306 to 2,067 s each on 16 vCPUs (AMD EPYC, Intel Xeon).", "r²SCAN+rVV10 single points in our DFT code, with a search for lower electronic states and Bader charges (95 atoms): 2,371 s on 16 vCPUs (Intel Xeon 6975P-C).", "the phases, bands and saddle relaxed again in r²SCAN, in our DFT code, with steps from PET-MAD (95 atoms): 10,469 s on 8 vCPUs (Intel Xeon).", "tighter r²SCAN relaxations of the phases in our DFT code (95 atoms): 3,078 s on 8 vCPUs (Intel Xeon).", "r²SCAN single points in our DFT code, with a search for lower electronic states (95 atoms): 1,822 s on 16 vCPUs (Intel Xeon).", "the phases, bands and saddle relaxed again in PBEsol, in our DFT code, with steps from PET-MAD (95 atoms): 5,110 s on 8 vCPUs (Intel Xeon).", "tighter PBEsol relaxations of the phases in our DFT code (95 atoms): 1,397 s on 8 vCPUs (Intel Xeon).", "PBEsol single points in our DFT code, with a search for lower electronic states (95 atoms): 1,733 s on 16 vCPUs (Intel Xeon Platinum 8488C).", "the phases, bands and saddle relaxed again in LDA, in our DFT code, with steps from PET-MAD (95 atoms): 9,887 s on 8 vCPUs (Intel Xeon).", "tighter LDA relaxations of the phases in our DFT code (95 atoms): 678 s on 8 vCPUs (AMD EPYC).", "LDA single points in our DFT code, with a search for lower electronic states (95 atoms): 731 s on 16 vCPUs (AMD EPYC).", "HSE06 single points in our DFT code, with a search for lower electronic states, 2 runs (95 atoms): 296 to 381 s each on one H100.", "r²SCAN+rVV10 single points in our DFT code, with a search for lower electronic states and Berry phases (95 atoms): 6,665 s on 16 vCPUs (AMD EPYC).", "r²SCAN single points in our DFT code, with a search for lower electronic states and Berry phases (95 atoms): 7,080 s on 16 vCPUs (Intel Xeon).", "PBEsol single points in our DFT code, with a search for lower electronic states and Berry phases (95 atoms): 2,955 s on 16 vCPUs (AMD EPYC).", "LDA single points in our DFT code, with a search for lower electronic states and Berry phases (95 atoms): 1,933 s on 16 vCPUs (AMD EPYC).", "r²SCAN+rVV10 single points in our DFT code, with a search for lower electronic states (95 atoms): 365 s on 16 vCPUs (Intel Xeon)."]}